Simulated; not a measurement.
{"formula": "Ba8CaB6N12", "space_group": "Pm-3m", "property": "spin–orbit splittings at the band edges", "method": {"name": "r²SCAN with spin–orbit coupling", "program": "dft", "known_error": "In our tests on 11 semiconductors with no atom heavier than tellurium, r²SCAN's split-off energies were typically 5% under the measured ones (in Carrier and Wei, arXiv:cond-mat/0403409), while its gaps are usually too narrow, and its spin splittings have had only one test against measurement (Sakano et al., arXiv:1205.3005)."}, "notes": ["The bands, and so the gap, were made self-consistent with spin–orbit coupling, with no atom moved.", "The crystal has an inversion, which with time reversal keeps every level twofold, so no band's spins are split.", "But for a few atoms, the crystal's cell is nearly 2 copies of a smaller one. The smaller cell's bands and phonon branches are folded into this one's zone, so a gap may be direct, or a state or mode lie at Γ, only by that folding.", "The remaining notes are on the crystal's structure and ground state.", "The gap in r²SCAN is typically 20 to 30% too narrow, by our tests."], "structure": {"cell": {"a": 7.914}, "sites": [["Ba", "8g", 0.2613, 0.2613, 0.2613], ["Ca", "1a", 0, 0, 0], ["B", "3c", 0, 0.5, 0.5], ["B", "3d", 0.5, 0, 0], ["N", "6e", 0.3286, 0, 0], ["N", "6f", 0.1691, 0.5, 0.5]], "relaxed_in": "r²SCAN", "starting_structure": "a guess, made by putting other elements into another crystal's structure, and relaxing or resizing it with learned potentials"}, "values": {"r²SCAN_gap_without_the_coupling_eV": 2.64, "r²SCAN_gap_with_the_coupling_eV": 2.57, "valence_top_at": "Γ", "conduction_bottom_at": "Γ", "valence_spin_splitting_meV": 0, "valence_spin_splitting_coefficient_α_eV_Å": 0, "conduction_spin_splitting_meV": 0, "conduction_spin_splitting_coefficient_α_eV_Å": 0}, "ground_state": {"method": "r²SCAN", "program": "dft", "energy_above_hull_meV_per_atom": 3, "magnetic_order": "none"}, "notes_on_the_results": {"notes": ["Without the coupling, the valence edge at Γ is a threefold level. With it, the second pair of levels there lies under 1 meV lower than the first, and the third 93 meV lower. The closest fit to one threefold level has a split-off energy of 93 meV. That doesn't count as a value, since without the coupling another level lies only 36 meV beyond it, and may be among those pairs.", "Without the coupling, the conduction edge isn't a threefold level that lies clear of the other bands, so it gets no split-off energy."]}, "run_times": {"this_property": ["r²SCAN+SOC single point with band energies (27 atoms, 3×3×3 k-mesh, with a search for the band edges over many further k-points): 23 s on 16 vCPUs (AMD EPYC)."]}}